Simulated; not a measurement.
{"formula": "MgNbIr2", "space_group": "P4/mmm", "property": "relaxed structure and formation energy", "method": {"name": "r²SCAN", "program": "our DFT code", "known_error": "On alloys and other crystals with few anions or none in our tests, it missed measured formation enthalpies by 0.05 eV per atom and volumes by 1.5% on average. Its competing phases and elements may have used any of our builds. Put on one zero, their energies agreed within 0.13 meV per atom in nine of ten, but about one magnetic run in fifty ended in another state."}, "notes": ["A learned potential took the relaxation's first steps, and DFT finished it. No distortion of lower symmetry was looked for, except any that an order of spins or orbitals brings, so the crystal may be unstable against one.", "The values with spin–orbit coupling rest on a further run, with no atom moved. All the others leave it out. In our tests on six compounds, our DFT code and VASP differed by 0.01 eV per atom on average in the coupling's effect on the formation energy.", "The hull is built from a list of measured and predicted phases of these elements, in the same method. Most of those were relaxed by a learned potential and then loosely by DFT, which in a few left the potential's cell as it was.", "In our tests the cohesive energies of 22 transition metals missed by 0.4 eV per atom on average, and a compound carries its elements' errors in proportion.", "The states at the Fermi level are averaged over about 0.1 eV.", "The formation energy is relative to hcp Mg, bcc Nb and fcc Ir."], "structure": {"cell": {"a": 3.002, "c": 6.902}, "sites": [["Mg", "1a", 0, 0, 0], ["Nb", "1b", 0, 0, 0.5], ["Ir", "2h", 0.5, 0.5, 0.2526]], "relaxed_in": "r²SCAN", "before_relaxation": {"source": "a calculated one from the Alexandria database", "space_group": "P4/mmm", "cell": {"a": 3.011, "c": 6.994}, "sites": [["Mg", "1a", 0, 0, 0], ["Nb", "1b", 0, 0, 0.5], ["Ir", "2h", 0.5, 0.5, 0.2505]]}}, "values": {"formation_energy_eV_per_atom": -0.546, "energy_above_hull_meV_per_atom": 38, "cohesive_energy_eV_per_atom": 6.14, "band_gap_eV": 0.0, "states_at_fermi_level_per_eV_per_atom": 0.68, "unenhanced_sommerfeld_coefficient_mJ_per_K2_per_mol_of_atoms": 1.6, "density_g_per_cm3": 13.4, "volume_Å3_per_atom": 15.55, "magnetic_order": "none", "formation_energy_with_spin_orbit_eV_per_atom": -0.533, "band_gap_with_spin_orbit_eV": 0.0, "states_at_fermi_level_with_spin_orbit_per_eV_per_atom": 0.67, "dimensions_of_bonding": 3, "is_polar": false, "nearest_neighbours_Å": {"Nb–Ir": 2.72, "Mg–Ir": 2.75}, "neighbours": {"Mg": "8 Ir at 2.75 Å and 4 Mg at 3.00 Å", "Nb": "8 Ir at 2.72 Å and 4 Nb at 3.00 Å", "Ir": "4 Nb at 2.72 Å, 4 Mg at 2.75 Å and 4 Ir at 3.00 Å"}, "shortest_distances_of_other_pairs_Å": {"Mg–Nb": 3.45}, "lowest_mixture_of_other_formulas": [{"formula": "Mg2NbIr3", "space_group": "Cmmm", "share_of_atoms": 0.75, "formation_energy_eV_per_atom": -0.582, "structure_is_from": "Alexandria"}, {"formula": "NbIr", "space_group": "Cmcm", "share_of_atoms": 0.25, "formation_energy_eV_per_atom": -0.59}], "energy_above_that_mixture_meV_per_atom": 38}, "notes_on_the_results": {"notes": ["Another structure of this formula, one built by analogy with a form of MgTaIr₂, in space group Fm-3m, lies 16 meV per atom above the crystal.", "No lower state came from starting with parallel or opposed spins. The relaxation ended with a net 0.08 μB in its cell of 4 atoms, which counts as only a trace, so the final run had no spin."]}, "run_times": {"relaxation_and_ground_state": ["The learned potential PET-MAD, first guess at the structure, which DFT may not use (4 atoms): 10 s on 4 vCPUs (AMD EPYC).", "Our DFT code, r²SCAN single point, 10 runs: from 5 s (4 atoms, 486 k-points, light settings) to 16 s (8 atoms, 256 k-points, spin-polarised, light settings) on 4 vCPUs (AMD EPYC), summing to 94 s.", "Our DFT code, r²SCAN relaxation (4 atoms, 576 k-points, spin-polarised, 7 steps): 23 s on 4 vCPUs (AMD EPYC).", "Our DFT code, r²SCAN relaxation (4 atoms, 3,388 k-points, 6 steps): 11 s on 16 vCPUs (AMD EPYC).", "Our DFT code, r²SCAN single point with band energies (4 atoms, 648 k-points, bands at 313 k-points): 8 s on 4 vCPUs (AMD EPYC).", "Our DFT code, r²SCAN single point with density of states (4 atoms, 2,250 k-points): 17 s on 4 vCPUs (AMD EPYC).", "Our DFT code, r²SCAN+SOC single point with density of states (4 atoms, 2,250 k-points): 15 s on 16 vCPUs (AMD EPYC).", "Together these used 17 vCPU-minutes."]}}